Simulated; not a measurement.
{"formula": "GaAlAs2", "space_group": "R3m", "property": "surface energy and band edges", "of": {"face": "(1 0 -1 1)", "terminations": ["As, with Al at 0.43 Å beneath it as cut", "Ga, with As at 0.43 Å beneath it as cut"]}, "method": {"name": "r²SCAN on a slab", "program": "dft"}, "notes": ["The cut breaks 7.5 Ga–As (2.46 Å) and 3.7 Al–As (2.45 Å) bonds per nm², for the two new faces together.", "The slab's two sides differ, so its energy and stress are their means, and any pair of numbers is in the order of the terminations.", "The slab is bare and stoichiometric. A learned potential (PET-OMat) chose its cut.", "The remaining notes are on the crystal's structure and ground state.", "The gap in r²SCAN is typically 20 to 30% too narrow, by our tests."], "caution": "Some of these results are doubtful; see the notes after them.", "structure": {"cell": {"a": 4.012, "c": 19.652}, "sites": [["Ga", "3a", 0, 0, 0], ["Al", "3a", 0, 0, 0.4995], ["As", "3a", 0, 0, 0.125], ["As", "3a", 0, 0, 0.6247]], "relaxed_in": "r²SCAN", "starting_structure": "a calculated one from the Materials Project", "slab": {"atoms": 56, "thickness_A": 23.9, "surface_cell": {"a": 6.95, "b": 8.02, "gamma": 73.2}}}, "values": {"mean_surface_energy_J_per_m2": null, "ionisation_energy_eV": null, "electron_affinity_eV": null}, "ground_state": {"method": "r²SCAN", "program": "dft", "energy_above_hull_meV_per_atom": 3, "magnetic_order": "none"}, "notes_on_the_results": {"notes": ["As cut, the slab has an electric field inside, from a polar cut or from charge that passes between its sides, and it wasn't relaxed. Another termination of this face needn't have one. Such a field tilts a slab's levels, and makes its energy depend on its thickness. So its figures are unreliable, and none is given as a value."], "on_the_method": {"known_error": "None applies, since it gives no value."}}, "run_times": {"this_property": ["The learned potential PET-OMat, first guess at the structure, which DFT may not use (4 atoms): 10 s on 4 vCPUs (AMD EPYC).", "The learned potential PET-OMat, screening and relaxations of candidate slabs, 5 runs (at most 128 atoms): from 26 s (1 face) to 2.5 min (12 faces) on 16 vCPUs (AMD EPYC), summing to 5.5 min.", "r²SCAN relaxation in a fixed cell, 4 runs (cell with vacuum): from 25 s (28 atoms, 8 k-points, 4 steps) to 37 s (40 atoms, 9 k-points, 5 steps) on 16 vCPUs (AMD EPYC), summing to 1.9 min.", "r²SCAN single point, 15 runs: from 7 s (4 atoms, 108 k-points) to 1.7 min (4 atoms, 2,450 k-points) on 4 vCPUs (AMD EPYC), summing to 6.7 min.", "r²SCAN single point, 12 runs: from 22 s (40 atoms, 9 k-points, cell with vacuum) to 2.7 min (56 atoms, 56 k-points, cell with vacuum) on 16 vCPUs (AMD EPYC), summing to 10 min.", "r²SCAN single point with band energies, 2 runs (40 atoms, cell with vacuum): 40 s (9 k-points, bands at 20 k-points) and 71 s (10 k-points, bands at 21 k-points) on 16 vCPUs (AMD EPYC).", "r²SCAN single point with band energies, 2 runs (4 atoms, bands at 1 k-point): 4 s (108 k-points) and 5 s (196 k-points) on 4 vCPUs (AMD EPYC).", "HSE06 single point with band energies (4 atoms, 196 k-points, bands at 1 k-point): 49 s on 16 vCPUs (Intel Xeon).", "HSE06 single point, 2 runs (28 atoms, cell with vacuum): 4.0 min (4 k-points) and 6.0 min (6 k-points) on 16 vCPUs (AMD EPYC).", "Together these used 8.5 vCPU-hours.", "These runs were for 7 cuts of its faces together."]}}